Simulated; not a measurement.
{"formula": "SrZn(CN2)2", "space_group": "Cmcm", "property": "dielectric response", "method": {"name": "r²SCAN perturbation theory, at 0 K", "program": "dft", "known_error": "In our tests against measurements, in r²SCAN, electronic permittivities of main-group and closed-shell compounds were typically 4% too high (65 crystals)."}, "notes": ["The indices and the reflectance, at normal incidence, hold well below the gap and above the vibrations, and the polarisability is by Clausius and Mossotti's relation. A single permittivity is a mean over directions, and the single index and the reflectance follow from the mean electronic permittivity. The principal indices are listed lowest first, and the birefringence is their spread.", "Tensors have x along a and y in the plane of a and b, and a Born tensor is that of the atom at its site's listed position, with a row for each direction of the field. An element's sites are numbered in the structure's order.", "The listed frequencies are harmonic, at Γ and transverse, with each degenerate set given once, and a negative one is imaginary. Stability away from Γ wasn't calculated.", "The remaining notes are on the crystal's structure and ground state.", "The gap in r²SCAN is typically 20 to 30% too narrow, by our tests."], "caution": "Some of these results are doubtful; see the notes after them.", "structure": {"cell": {"a": 3.601, "b": 19.968, "c": 6.367}, "sites": [["Sr", "4c", 0, 0.3783, 0.25], ["Zn", "4c", 0, 0.1199, 0.25], ["C", "4a", 0, 0, 0], ["C", "4c", 0, 0.7289, 0.25], ["N", "4c", 0, 0.6659, 0.25], ["N", "4c", 0, 0.7889, 0.25], ["N", "8f", 0, 0.0613, 0.506]], "relaxed_in": "r²SCAN", "starting_structure": "a calculated one from the Open Quantum Materials Database"}, "values": {"static_permittivity": null, "electronic_permittivity": 3.38, "ionic_permittivity": null, "refractive_index": 1.84, "principal_refractive_indices": [1.636, 1.668, 2.16], "birefringence": 0.524, "reflectance_below_the_gap": 0.087, "electronic_polarisability_Å3_per_formula_unit": 12.1, "static_permittivity_tensor": null, "electronic_permittivity_tensor": [[2.78, 0, 0], [0, 4.67, 0], [0, 0, 2.68]], "born_charges_e": [{"site": "Sr", "mean": 2.67, "tensor": [[2.62, 0, 0], [0, 3.06, 0], [0, 0, 2.31]]}, {"site": "Zn", "mean": 2.21, "tensor": [[2.07, 0, 0], [0, 2.73, 0], [0, 0, 1.84]]}, {"site": "C1", "mean": 1.45, "tensor": [[-0.09, 0, 0], [0, 4.62, -0.4], [0, 0.23, -0.17]]}, {"site": "C2", "mean": 1.51, "tensor": [[-0.2, 0, 0], [0, 4.72, 0], [0, 0, 0.02]]}, {"site": "N1", "mean": -2.05, "tensor": [[-1.44, 0, 0], [0, -3.77, 0], [0, 0, -0.95]]}, {"site": "N2", "mean": -1.87, "tensor": [[-1.03, 0, 0], [0, -3.88, 0], [0, 0, -0.71]]}, {"site": "N3", "mean": -1.96, "tensor": [[-0.96, 0, 0], [0, -3.74, -0.1], [0, 0.25, -1.18]]}], "infrared_active_frequencies_cm-1": [-43, 100, 105, 147, 193, 198, 231, 255, 262, 305, 343, 400, 409, 611, 633, 686, 703, 719, 1295, 2058, 2093, 2246], "permittivity_that_each_adds": null, "other_optical_frequencies_cm-1": [34, 44, 98, 100, 102, 105, 166, 174, 209, 209, 223, 257, 302, 339, 399, 446, 624, 629, 706, 1300, 1328, 1333, 2111], "highest_polar_longitudinal_frequency_cm-1": 2247}, "ground_state": {"method": "r²SCAN", "program": "dft", "energy_above_hull_meV_per_atom": 0, "magnetic_order": "none"}, "notes_on_the_results": {"notes": ["The static permittivity is too unsure to count as a result. A vibration at Γ is imaginary, at 43i cm⁻¹, so in r²SCAN the crystal would distort, unless zero-point motion or heat holds it. The ions' response holds only at a minimum. Moving the atoms along the vibration at 43i cm⁻¹ would lower the space group to Cmc2_1. From the electrons and the real vibrations alone, the static permittivity would be 5.84 along a, 10.3 along b and 5.19 along c, with a mean of 7.11. That leaves out a polar vibration that came out imaginary or at zero, so a real crystal's value may be far higher for a field along that vibration's dipole.", "The lowest optical vibration's kinetic energy is 50% N, 31% Sr and 17% C, and the highest one's 68% C and 32% N.", "By site, the lowest vibration's kinetic energy is 34% N1, 31% Sr, 13% C2 and 10% N3.", "The structure's symmetry forbids piezoelectricity."]}, "run_times": {"this_property": ["r²SCAN DFPT Γ-point phonons, permittivity and Born charges with their ground state (16 atoms, 40 k-points, further k-points of its own for the field's response): 46 s on 16 vCPUs (Intel Xeon)."]}}